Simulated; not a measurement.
{"formula": "NiCoMnTe3", "space_group": "P2_1/m", "property": "orbital make-up of the electronic states", "method": {"name": "r²SCAN+rVV10, with Löwdin's projections of the states", "program": "our DFT code", "known_error": "In our tests on 61 crystals, our DFT code and VASP agreed within 0.05 eV on a centre and 1 point on a share nine times in ten, but another choice of orbitals often changes a share by 10 to 60% of itself, and typically moves a centre by 0.1 eV, or by 0.3 for an early metal's d and 0.7 for a metal's p."}, "notes": ["Our DFT code projects the states on free atoms' orbitals, made orthogonal by Löwdin's method, and our own script averages over energy, so counts and shares are approximate.", "A shell's centre is the mean energy of the middle 80% of its filled states, over all its element's atoms, and its marks are the means around their 10% and 90% points. Its count includes its share of the bonds, so a formally empty shell has one too.", "Energies are from the Fermi level, and states are counted down to −12 eV, or −17 for Te 5s and Te 5p. A shell may have gaps between its marks, so its centre is a mean and needn't be a level. Weight in a distant band can pull a mark far out, and the centre too.", "Densities of states are of both spins, and are converged to about 5%, except beside narrow peaks and in dips. Those at the Fermi level are averaged over about 0.1 eV, so beside a steep edge they take in its tail.", "The rest of the states lies in shells that aren't named, such as most elements' outer s, or in no orbital, as between the atoms. Most metals' empty p shells aren't projected on, so their neighbours' counts and shares take in part of that weight.", "These states are calculated without spin–orbit coupling, which would split Te 5p.", "The remaining notes are on the crystal's structure and ground state.", "r²SCAN+rVV10 can give a metal moments that are too large, or that the real one lacks, and can choose the wrong order.", "r²SCAN puts the magnetic metals Cr, Fe and Co too low in energy beside many of their compounds, so this crystal's energy above the hull may be too high."], "caution": "The crystal's structure or ground state is in some doubt; see the notes after the results.", "structure": {"cell": {"a": 7.383, "b": 3.795, "c": 10.022, "beta": 106.11}, "sites": [["Ni", "2e", 0.0391, 0.25, 0.426], ["Co", "2e", 0.5915, 0.25, 0.0841], ["Mn", "2e", 0.2035, 0.25, 0.7013], ["Te", "2e", 0.5742, 0.25, 0.828], ["Te", "2e", 0.7346, 0.25, 0.5027], ["Te", "2e", 0.9489, 0.25, 0.1651]], "relaxed_in": "r²SCAN+rVV10", "starting_structure": "a calculated one from the Open Quantum Materials Database"}, "values": {"filled_shells": {"Ni 3d": {"electrons_per_atom": 8.9, "centre_eV": -2.17, "lower_mark_eV": -4.0, "upper_mark_eV": -0.8}, "Co 3d": {"electrons_per_atom": 7.8, "centre_eV": -2.27, "lower_mark_eV": -4.1, "upper_mark_eV": -0.6}, "Mn 3d": {"electrons_per_atom": 5.6, "centre_eV": -3.14, "lower_mark_eV": -4.6, "upper_mark_eV": -1.2}, "Te 5s": {"electrons_per_atom": 1.9, "centre_eV": -11.65, "lower_mark_eV": -12.6, "upper_mark_eV": -7.2}, "Te 5p": {"electrons_per_atom": 4.4, "centre_eV": -3.35, "lower_mark_eV": -5.5, "upper_mark_eV": -0.8}}, "states_at_the_fermi_level_per_eV_per_atom": 0.38, "mean_states_per_eV_per_atom_in_ranges_from_the_fermi_level": {"−1.5 to 0 eV": 1.01, "−0.3 to 0 eV": 0.51, "0 to 0.3 eV": 0.43, "0 to 1.5 eV": 0.51}, "shares_at_the_fermi_level_percent": {"Te 5p": 42, "Ni 3d": 22, "Co 3d": 21, "Mn 3d": 9, "Te 5s": 1, "the rest": 6}, "states_at_the_fermi_level_per_eV_per_atom_of_its_element": {"Ni 3d": 0.49, "Co 3d": 0.49, "Mn 3d": 0.2, "Te 5s": 0.007, "Te 5p": 0.32}}, "ground_state": {"method": "r²SCAN+rVV10", "program": "our DFT code", "energy_above_hull_meV_per_atom": 78, "magnetic_order": "antiferromagnetic", "kind_of_order_is_decided_in_this_method": false}, "notes_on_the_results": {"notes": ["Within 1.5 eV of the Fermi level the density of states, per eV and atom and averaged over about 0.1 eV, is highest (1.39) at −1.10 eV. Within 1.5 eV of the Fermi level it is lowest (0.37) at +0.10 eV.", "The remaining notes are on the crystal's structure and ground state.", "The magnetic order is undecided, since the lowest states are too close to rank with confidence."]}, "run_times": {"this_property": ["Our DFT code, r²SCAN+rVV10 single point with density of states (24 atoms, 108 k-points, 595-point k-mesh for the density of states, spin-polarised): 6.5 min on 16 vCPUs (Intel Xeon)."]}}